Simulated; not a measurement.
{"formula": "Ca2Pd4As3P", "space_group": "P-4m2", "property": "electric field gradients and quadrupole couplings", "method": {"name": "r²SCAN", "program": "dft", "known_error": "In our tests on 74 crystals, 83 quadrupole couplings of various elements lay typically 10% from the measured ones, and within 25% four times in five, though small ones can be far off."}, "notes": ["The gradients are for atoms at rest. Vzz is the tensor's principal value of largest size. A coupling is the size of eQVzz/h, for the isotope's tabulated quadrupole moment Q (Stone, IAEA, INDC(NDS)-0833, 2021). A site's number counts its element's sites in the structure's order."], "caution": "Some of these results are doubtful; see the notes after them.", "structure": {"cell": {"a": 4.331, "c": 9.964}, "sites": [["Ca", "2g", 0, 0.5, 0.2545], ["Pd", "1a", 0, 0, 0], ["Pd", "1b", 0.5, 0.5, 0], ["Pd", "2g", 0, 0.5, 0.6181], ["As", "1c", 0.5, 0.5, 0.5], ["As", "2g", 0, 0.5, 0.8637], ["P", "1d", 0, 0, 0.5]], "relaxed_in": "r²SCAN", "starting_structure": "a calculated one from the Alexandria database"}, "values": {"sites": {"Ca": {"Vzz_1e21_V_per_m2": 0.12, "asymmetry": 0.21, "isotope": "43Ca", "quadrupole_coupling_size_MHz": 0.119, "highest_NQR_line_MHz": 0.025}, "Pd1": {"Vzz_1e21_V_per_m2": null}, "Pd2": {"Vzz_1e21_V_per_m2": null}, "Pd3": {"Vzz_1e21_V_per_m2": null}, "As1": {"Vzz_1e21_V_per_m2": -11.3, "asymmetry": 0.0, "Vzz_axis": "along c", "isotope": "75As", "quadrupole_coupling_size_MHz": 84.8, "highest_NQR_line_MHz": 42.4}, "As2": {"Vzz_1e21_V_per_m2": 1.4, "asymmetry": 0.43, "Vzz_axis": "along c (towards a neighbouring Pd)", "isotope": "75As", "quadrupole_coupling_size_MHz": 10.6, "highest_NQR_line_MHz": 5.44}, "P": {"Vzz_1e21_V_per_m2": -3.9, "asymmetry": 0.0}}}, "ground_state": {"method": "r²SCAN", "program": "dft", "energy_above_hull_meV_per_atom": 61, "magnetic_order": "none"}, "notes_on_the_results": {"notes": ["In 10²¹ V/m², Vzz comes out as +0.83 (asymmetry 0.00) at Pd1, +0.62 (asymmetry 0.00) at Pd2 and −0.66 (asymmetry 0.39) at Pd3. That isn't given as a value, since it's what is left of large parts that cancel, on which our codes have disagreed.", "By Löwdin's projections, As1's p orbital along the axis of Vzz holds 1.34 electrons, and the two across it 1.12 each on average; As2's p orbital along the axis of Vzz holds 1.22 electrons, and the two across it 1.29 each on average. These counts move charge from anions to cations, so they compare only between sites with like neighbours, and to about 0.03 electron. In our tests such counts followed large changes of a gradient, but not always those of about 10%.", "At Ca and P, a coarser mesh of k-points may change the gradient by up to a quarter, or by 0.04 × 10²¹ V/m² where it is small."]}, "run_times": {"this_property": ["r²SCAN single point with electric field gradients (10 atoms, 2,250 k-points): 32 s on 16 vCPUs (AMD EPYC).", "r²SCAN single point with electric field gradients (10 atoms, 968 k-points): 41 s on 4 vCPUs (AMD EPYC).", "r²SCAN single point (10 atoms, 486 k-points): 48 s on 4 vCPUs (AMD EPYC).", "Together these used 14 vCPU-minutes."]}}